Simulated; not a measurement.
{"formula": "BaSr2As2", "space_group": "P-3m1", "property": "point defect", "of": {"defect": "Se on As's site"}, "method": {"name": "r²SCAN+rVV10 supercell at one k-point, searched from several starting structures in PBEsol, corrected for its size, and set against HSE06's band edges", "program": "VASP 6.6.1, with our DFT code for the band edges and the permittivity, and pydefect 0.10.1 for the correction"}, "notes": ["Charges from +1 to −1 were calculated, in a supercell of 50 atoms whose images lie 11.9 Å apart. There, at one mean-value k-point, away from Γ, VASP relaxed ten defect structures with PBEsol, and then, with r²SCAN+rVV10, the best at each charge that the defect held. A relaxation stops, often at its first step in the second functional, once it is predicted to gain under 4 meV more in the first or 8 meV in the second, and that gain is counted. One that runs out of steps may have up to 50 meV left. The size correction (after Kumagai and Oba) uses a static permittivity of 13.6 to 15.8 by axis.", "Only the nearest neighbours are listed, so longer bonds may be left out.", "The remaining notes are on the crystal's structure and ground state.", "The gap in r²SCAN+rVV10 is typically 20 to 30% too narrow, by our tests."], "caution": "Some of these results are doubtful; see the notes after them.", "values": {"host_band_gap_eV": 2.02, "stable_charges": [1, 0], "transition_levels": [{"charges": "+1/0", "above_valence_band_eV": 1.98, "below_conduction_band_eV": 0.04, "kind": "shallow donor"}], "formation_energy_with_fermi_level_at_valence_band_top_eV": {"+1": -0.8, "0": 1.18}, "formation_energy_with_fermi_level_in_mid_gap_eV": 0.21, "growth_for_these_energies": {"favours_the_defect": "most", "chemical_potentials_from_elements_at_0_K_eV": {"Se": -3.99, "As": -2.18}, "in_equilibrium_with": ["solid Ba₃As₂ (structure by analogy)", "solid Ba₂₀As₁₃ from the Materials Project", "solid BaSe from the Materials Project"]}}, "structure": {"cell": {"a": 5.116, "c": 7.905}, "sites": [["Ba", "1a", 0, 0, 0], ["Sr", "2d", "1/3", "2/3", 0.3496], ["As", "2d", "1/3", "2/3", 0.7591]], "relaxed_in": "r²SCAN+rVV10", "starting_structure": "a calculated one from the Alexandria database"}, "ground_state": {"method": "r²SCAN+rVV10", "program": "our DFT code", "energy_above_hull_meV_per_atom": 2, "magnetic_order": "none"}, "notes_on_the_results": {"notes": ["Aligned by the mean electrostatic potential, HSE06's valence-band top lies 0.21 eV below r²SCAN+rVV10's, and its conduction-band bottom 0.15 eV above r²SCAN+rVV10's, whose gap is 1.67 eV with the supercell's settings. Unless it is said below, a deep level stays put while those edges move, so its depth changes by that edge's shift.", "The level (+1/0) is shallow: no deeper state of its electron was found by a search that began in PBEsol, and a hydrogen-like model with a calculated band mass of 0.67 free-electron masses binds it by roughly 0.044 eV.", "At a charge of +1, it has 4 Sr at 3.08 to 3.23 Å and 3 Ba at 3.69 Å, where As had 4 Sr at 3.08 to 3.24 Å and 3 Ba at 3.51 Å.", "These energies put the crystal 2 meV per atom above its competing phases of other formulas, which is within the functional's error, so it is taken as level with them, which narrows the chemical potentials' range or fixes them.", "At a charge of −1 the extra electrons spread widely from each of the search's usual starting structures that settled in PBEsol, whose conduction band lies too low. So four distorted starting structures were relaxed again at a k-point where that band lies 0.20 eV higher. None gave a settled structure with those electrons localised in the gap. A DX centre isn't ruled out.", "With the Fermi level less than 0.80 eV above the valence-band top its energy is below zero, so it would form until it had pushed the Fermi level back."], "on_the_method": {"known_error": "Twenty donors' levels were 0.15 eV from measured ones on average, but the seven deeper than 0.1 eV were 0.4 off and the worst 1.4; formation energies were 0.5 eV off for Schottky and Frenkel pairs, nearly all in halides, and a like calculation of neutral oxygen vacancies was 0.8 eV off."}}, "run_times": {"this_property": ["Our DFT code, r²SCAN single point, 2 runs (5 atoms): 7 s (75 k-points) and 9 s (288 k-points) on 4 vCPUs (AMD EPYC).", "Our DFT code, r²SCAN single point with band energies, 4 runs (5 atoms, 75 k-points): from 8 s (bands at 21 k-points) to 12 s (bands at 61 k-points) on 4 vCPUs (AMD EPYC), summing to 38 s.", "Our DFT code, HSE06 single point with band energies (5 atoms, 75 k-points, bands at 3 k-points): 32 s on 16 vCPUs (AMD EPYC).", "Our DFT code, r²SCAN single point with band energies (5 atoms, 144 k-points, bands at 4 k-points): 6 s on 4 vCPUs (AMD EPYC).", "Our DFT code, r²SCAN DFPT Γ-point phonons, permittivity and Born charges with their ground state (5 atoms, 108 k-points, further k-points of its own for the field's response): 24 s on 16 vCPUs (AMD EPYC).", "pydefect, finite-size charge corrections, 9 runs: 2 to 4 s each on 4 vCPUs (Intel Xeon), summing to 24 s.", "Its runs, timed or not, include those on the perfect crystal, and any on an element, but not those behind its hull of competing phases."]}}